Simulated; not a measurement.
{"formula": "LiMn5Cl12", "space_group": "C2/m", "property": "band gap", "method": {"name": "HSE06, without phonons or spin–orbit coupling", "program": "dft", "known_error": "We have no test on such magnets, and in our tests on 44 magnetic insulators of 3d metals HSE06 missed the measured gap by 0.7 eV on average."}, "notes": ["Whether the gap is direct is left open, since the calculated cell is nearly 3 copies of a smaller one, whose bands it folds together.", "HSE06 can hold up moments and open a false gap in a compound that is really a metal, as many with one d electron or a mixed valence are.", "The remaining notes are on the crystal's structure and ground state.", "r²SCAN+U+rVV10 can choose the wrong magnetic order, or give one to a crystal that really has none."], "caution": "The crystal's structure or ground state is in some doubt; see the notes after the results.", "values": {"band_gap_eV": 0.45, "gap_type": null, "least_direct_gap_eV": null, "sizes_of_the_largest_moments_within_atomic_spheres_μB": {"Mn": 4.49}}, "structure": {"cell": {"a": 6.29, "b": 11.016, "c": 11.766, "beta": 80.36}, "sites": [["Li", "2a", 0, 0, 0], ["Mn", "2d", 0, 0.5, 0.5], ["Mn", "4g", 0, 0.3355, 0], ["Mn", "4h", 0, 0.1665, 0.5], ["Cl", "4i", 0.1279, 0, 0.6218], ["Cl", "4i", 0.3028, 0, 0.1188], ["Cl", "8j", 0.1281, 0.3333, 0.6212], ["Cl", "8j", 0.2162, 0.1716, 0.8838]], "relaxed_in": "r²SCAN+U+rVV10 (U = 1.7 eV on Mn)", "starting_structure": "a guess, made by putting other elements into another crystal's structure, and relaxing or resizing it with learned potentials"}, "ground_state": {"method": "r²SCAN+U+rVV10", "program": "dft", "energy_above_hull_meV_per_atom": 9, "band_gap_eV": 0.07, "magnetic_order": "ferromagnetic", "kind_of_order_is_decided_in_this_method": false}, "notes_on_the_results": {"notes": ["The remaining notes are on the crystal's structure and ground state.", "The magnetic order is undecided, since the lowest states are too close to rank with confidence.", "A distortion to a lower symmetry strains the crystal by up to 1.4% and shifts atoms by up to 0.06 Å, which is averaged out in the structure that is given."]}, "run_times": {"this_property": ["HSE06 single point with band energies, 3 runs (18 atoms, 24 k-points, spin-polarised): from 64 s (bands at 14 k-points) to 84 s (bands at 12 k-points) on 16 vCPUs (Intel Xeon), summing to 3.6 min.", "PBEsol+U single point, 2 runs (18 atoms, 12 k-points, spin-polarised): 12 s each on 4 vCPUs (Intel Xeon).", "PBEsol+U search for the lowest filling of the orbitals (18 atoms, 12 k-points, spin-polarised, light settings): 81 s on 4 vCPUs (Intel Xeon).", "Together these used 65 vCPU-minutes."]}}